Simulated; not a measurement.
{"formula": "Ge3Se2S", "space_group": "C2/m", "property": "surface energy and work function", "of": {"face": "(1 3 1)", "termination": "Ge3Se2S, with Ge3Se2S at 2.78 Å beneath it as cut"}, "method": {"name": "r²SCAN on a slab", "program": "dft", "known_error": "In our r²SCAN tests, work functions were 0.2 eV too low on average and up to 0.7 (37 faces of 16 crystals), and five elements' mean surface energies within 21% of measurement; compounds' are untested."}, "notes": ["The surface stress is rough: in our test on one face of a metal, it went from 0.8 to 1.9 N/m with the mesh and the thickness.", "The cut breaks 8.7 Ge–Se (2.74 to 2.84 Å) and 4.3 Ge–S (2.67 to 2.83 Å) bonds per nm², for the two new faces together.", "The slab is bare and stoichiometric. A learned potential (PET-OMat) chose its cut and starting positions, from which r²SCAN relaxed it, with its middle held. A reconstruction may have been missed, and no other thickness was tried."], "caution": "Some of these results are doubtful; see the notes after them.", "structure": {"cell": {"a": 6.788, "b": 11.805, "c": 6.798, "beta": 109.53}, "sites": [["Ge", "4i", 0.2469, 0, 0.7544], ["Ge", "8j", 0.2504, 0.1699, 0.2622], ["Se", "2a", 0, 0, 0], ["Se", "2d", 0, 0.5, 0.5], ["Se", "4g", 0, 0.3372, 0], ["S", "4h", 0, 0.172, 0.5]], "relaxed_in": "r²SCAN", "starting_structure": "a calculated one from the Alexandria database", "slab": {"atoms": 48, "thickness_A": 11.1, "surface_cell": {"a": 8.78, "b": 11.1, "gamma": 108.5}}}, "values": {"surface_energy_J_per_m2": null, "work_function_eV": null, "tensile_surface_stress_averaged_over_directions_N_per_m": -1.1, "outer_atoms_move_out_from_slab_middle_A": {"Ge": {"least": -0.3, "greatest": -0.16}, "Se": -0.13, "S": -0.24}}, "ground_state": {"method": "r²SCAN", "program": "dft", "energy_above_hull_meV_per_atom": 128, "magnetic_order": "none"}, "notes_on_the_results": {"notes": ["Relaxed in a learned potential, the crystal would itself distort in this face's cell. That may have lowered the surface energy by up to 0.03 J/m², so it isn't given as a value. The slab's free planes may have distorted too, so its other values are less sure.", "The crystal has next to no gap, but the slab has one of 0.97 eV, and its Fermi level is taken at the middle of that. So its levels are unreliable, and aren't given as values.", "The atoms of so soft a crystal can stay where the learned potential left them, with forces under the limit, so the outer atoms' moves are unsure.", "The remaining notes are on the crystal's structure and ground state.", "The ground state's bands, in r²SCAN, touch or overlap only slightly, and that functional can close a real gap."]}, "run_times": {"this_property": ["The learned potential PET-OMat, first guess at the structure, which DFT may not use (12 atoms): 11 s on 4 vCPUs (AMD EPYC).", "The learned potential PET-OMat, screening and relaxations of candidate slabs, 3 runs (at most 112 atoms): from 82 s (1 face) to 7.4 min (17 faces) on 16 vCPUs (AMD EPYC), summing to 11 min.", "r²SCAN relaxation in a fixed cell, 4 runs (cell with vacuum): from 36 s (24 atoms, 36 k-points, 5 steps) to 89 s (48 atoms, 20 k-points, 5 steps) on 16 vCPUs (AMD EPYC), summing to 3.9 min.", "r²SCAN single point, 7 runs: from 21 s (12 atoms, 704 k-points) to 89 s (48 atoms, 35 k-points, cell with vacuum) on 16 vCPUs (AMD EPYC), summing to 6.0 min.", "r²SCAN single point with band energies, 4 runs (cell with vacuum): from 47 s (24 atoms, 64 k-points, bands at 13 k-points) to 1.8 min (48 atoms, 35 k-points, bands at 17 k-points) on 16 vCPUs (AMD EPYC), summing to 5.2 min.", "Together these used 7.0 vCPU-hours.", "These runs were for 4 cuts of its faces together."]}}